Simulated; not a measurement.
{"formula": "CaLa3Bi4", "space_group": "Pm-3m", "property": "optical response and colour of a metal", "method": {"name": "r²SCAN+rVV10", "program": "dft", "known_error": "In our tests on 21 metals, its reflectance near 633 nm missed the measured one by 4 percentage points in the median, but by 19 to 28 in copper, TiN and AuAl₂, and in an earlier test by 38 in VN."}, "notes": ["The spectrum is that of independent particles, without local fields or spin–orbit coupling. The free electrons' damping isn't calculated, but taken as 0.1 eV. The transitions between bands are smeared by 0.1 eV, and their lifetimes, which would smooth peaks and dips, are left out.", "A reflectance is a flat surface's at normal incidence, and the colour is that of its mirror reflection in daylight. They and ε are means over polarisations. The film is free-standing and has that mean ε, and the sunlight is AM1.5G. The sphere is far smaller than the wavelength, and a value for a range is a mean over photon energy.", "r²SCAN+rVV10 misplaces the f levels of La, so the transitions from or to them are unreliable.", "The lowest plasmon is taken as the first energy at which ε₁ rises through zero with an ε₂ under 2, or under 5 if that zero is sharp. The strongest peak of energy loss can lie far higher. Over 8 eV ε₁ often grazes zero, so the plasmon can be many eV wide, and another zero could have counted. Its energy hasn't been tested against measurement."], "caution": "The crystal's structure or ground state is in some doubt; see the notes after the results.", "structure": {"cell": {"a": 6.596}, "sites": [["Ca", "1a", 0, 0, 0], ["La", "3c", 0, 0.5, 0.5], ["Bi", "1b", 0.5, 0.5, 0.5], ["Bi", "3d", 0.5, 0, 0]], "relaxed_in": "r²SCAN+rVV10", "starting_structure": "a calculated one from the Alexandria database"}, "values": {"unscreened_plasma_energy_of_free_electrons_eV": 2.64, "lowest_plasmon_eV": 12.16, "interband_onset_eV": null, "reflectance_percent": {"450 nm": 38, "550 nm": 32, "633 nm": 32, "650 nm": 32}, "permittivity_at_633_nm": {"ε1": 6.6, "ε2": 7.8}, "interband_ε2": {"0.5 eV": 16, "0.75 eV": 18, "1 eV": 12, "1.25 eV": 8.9, "1.5 eV": 7.4, "2 eV": 7.6, "3 eV": 10, "5 eV": 9.5}, "colour_CIELAB": {"L*": 64, "a*": 2, "b*": -6, "C*": 6}, "sunlight_absorbed_by_an_opaque_piece_percent": 63, "daylight_through_a_10_nm_film_percent": 46, "absorption_of_a_small_sphere_in_water_um2_per_um3": {"400 to 700 nm": 12, "700 to 1350 nm": 9.0}, "mean_interband_ε2_from_800_to_2500_nm": 13}, "ground_state": {"method": "r²SCAN+rVV10", "program": "dft", "energy_above_hull_meV_per_atom": 65, "magnetic_order": "none"}, "notes_on_the_results": {"notes": ["The mean ε₁ first rises through zero at 0.59 eV, but with an ε₂ of 21 that is too damped to count as a plasmon. The lowest zero that is sharp, or has little loss, is the plasmon at 12.16 eV.", "Up to 8 eV, the mean ε₂ of the transitions between bands has local peaks of 19 at 0.7 eV, 13 at 3.7 eV and 10 at 4.8 eV. It is already over 1 at 0.3 eV, the lowest energy that is looked at, so no onset is given. A clear window, in which it stays under 1 just above the plasmon, is looked for only where the plasmon lies under 5 eV.", "The absorption of a small sphere of it in water has no strong, clear peak between 0.5 and 5 eV, but rises to 51 μm² per μm³ by 5 eV. The sphere's plasmon needs ε₁ near −3.5 and a small ε₂.", "The remaining notes are on the crystal's structure and ground state.", "Spin–orbit coupling takes the ground state's density of states at the Fermi level from 0.57 to 0.37 per eV per atom. So large a change may come from a sharp peak, and is then unreliable."]}, "run_times": {"this_property": ["r²SCAN+rVV10 single point with independent-particle optics (8 atoms, 256 k-points, 169 bands, k·p interpolation between the k-points): 80 s on 4 vCPUs (AMD EPYC)."]}}